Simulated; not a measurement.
{"formula": "GaBi", "space_group": "P2_1/m", "property": "one free layer's structure and bands, and the energy to peel it off the crystal", "method": {"name": "r²SCAN+rVV10", "program": "dft", "known_error": "In our tests its exfoliation energies lay within the wide scatter of measurements for three crystals and 35% under the one measurement for a fourth, and of gapless layers only graphene has been compared, whose work function it put 0.3 eV too low."}, "notes": ["The layer's values leave out spin–orbit coupling.", "The layer was relaxed with about 14 Å of vacuum between its images, keeping its symmetry, and wasn't tested for distortions or unstable vibrations. Its cell is converged to about 0.3% by its stress, with any steps made between relaxations in fixed cells.", "The space group and the ground state are the bulk crystal's, as are the sizes of the errors in the later notes, though their warnings about the method hold for the layer too."], "caution": "Some of these results are doubtful; see the notes after them.", "values": {"exfoliation_energy_meV_per_Å2": 38.8, "exfoliation_energy_meV_per_atom": 104, "layer_band_gap_eV": 0.0, "layer_states_at_fermi_level_per_eV_per_atom": 0.43, "layer_work_function_eV": 4.1, "layer_magnetic_order": "none", "layer_thickness_between_outermost_nuclei_Å": 6.42, "layer_strain_when_freed_percent": {"least": -2.0, "greatest": 0.4}, "layer_spacing_in_the_crystal_Å": 9.74, "shortest_contact_between_layers_Å": 3.65}, "structure": {"free_layer": {"layer_group_in_its_standard_setting": "pmmn", "cell": {"a": 3.22, "b": 3.269, "gamma": 90.0}, "columns": ["element", "x", "y", "height_Å"], "atoms": [["Ga", 0.25, 0.25, -0.758], ["Ga", 0.75, 0.75, 0.758], ["Bi", 0.25, 0.75, -3.211], ["Bi", 0.75, 0.25, 3.211]], "relaxed_in": "r²SCAN+rVV10"}, "bulk_crystal": {"cell": {"a": 3.208, "b": 3.334, "c": 9.864, "beta": 99.19}, "sites": [["Ga", "2e", 0.2121, 0.25, 0.4233], ["Bi", "2e", 0.9136, 0.25, 0.8332]], "relaxed_in": "r²SCAN+rVV10", "starting_structure": "a calculated one from the Alexandria database"}}, "ground_state": {"method": "r²SCAN+rVV10", "program": "dft", "energy_above_hull_meV_per_atom": 126, "magnetic_order": "none"}, "notes_on_the_results": {"notes": ["The shortest contact between the crystal's layers is Bi–Bi, which may be partly a chemical bond, unlike those in the van der Waals crystals of our tests.", "The remaining notes are on the crystal's structure and ground state.", "The crystal's structure is within 0.1 Å of space group Cmcm.", "Another structure of this formula, one from the Materials Project in space group F-43m, lies 121 meV per atom below the crystal."]}, "run_times": {"this_property": ["r²SCAN+rVV10 single point, 7 runs (4 atoms, 2,023 k-points): 12 to 23 s each on 16 vCPUs (AMD EPYC), summing to 1.7 min.", "r²SCAN+rVV10 single point, 2 runs (4 atoms, 289 k-points, cell with vacuum): 13 to 19 s each on 4 vCPUs (AMD EPYC).", "r²SCAN+rVV10 relaxation in a fixed cell, 4 runs (4 atoms, 289 k-points, cell with vacuum): from 9 s (3 steps) to 12 s (4 steps) on 16 vCPUs (AMD EPYC), summing to 40 s.", "r²SCAN+rVV10 single point with band energies (4 atoms, 289 k-points, bands at 228 k-points, cell with vacuum): 8 s on 16 vCPUs (AMD EPYC).", "Together these used 42 vCPU-minutes."]}}